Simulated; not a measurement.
{"material": "amorphous Sc₀.₅Y₀.₅O₁.₀₉N₀.₂₇ on GaN", "family": "amorphous insulators on GaN and silicon carbide", "design": {"channel": "GaN", "host": "Y", "guest": "Sc", "share": 0.5, "nitrogen": 0.2}, "what": "one cell of amorphous Sc₀.₅Y₀.₅O₁.₀₉N₀.₂₇", "formula": "Sc22Y22N12O48", "method": "Quenched from the melt with the learned potential PET-MAD, which also gave the vibrations, and relaxed with its cell in r²SCAN (our DFT code). The gap with vibrations is from one snapshot, so its difference from the gap at rest is noisy. A gap is at Γ. It passes over one filled level for every 20 anions, and up to as many empty ones that are spread over fewer than ten atoms. The optical permittivity is from r²SCAN in VASP.", "check_against_measurements": {"summary": "Barriers for holes were compared with 18 photoemission values from three groups, mostly of simple oxides on GaN. A change of insulator within one group's values was 0.63 eV off, against 1.03 eV for predicting no change, but among the metal oxides alone it was hardly better than predicting no change. Barriers for electrons failed the same check (1.6 eV off, no better than no change), and oxynitrides, the interface's own dipole and the other properties are unchecked.", "properties": {"barrier for holes": {"bar": "missed, with an error in a change of 0.63 eV, where 0.5 was allowed and predicting no change gives 1.03", "least_change_taken_as_resolved": "0.65 eV"}}, "failed": {"barrier for electrons": "an error in a change of 1.63 eV, against a bar of 0.50 and 1.60 for predicting no change"}}, "known_limit": "Against 12 measured cases on GaN and SiC, ten of this method's conduction edges were within about 0.8 eV, as often high as low. MgO's was about 3 eV too low, and that of an oxide of Al and Ti 1.5 eV too high. So a change in the barrier for electrons between insulators was no better than predicting none.", "caveats": ["By our own rule, a cell is partly crystallised if its cations' strongest Bragg peak is over half a perfect crystal's. Glassy ones have 0.15 to 0.4 of it, and some lie between.", "The hybrid's gaps of these glasses can miss those of real films by about 2 eV either way. Silica's is 9.9 eV against a measured 8.9 (Afanas'ev and Stesmans, 2000), and MgO's barriers on GaN are 2.3 eV for holes and 0.1 for electrons, against a measured 1.2 and 2.8 (Supardan and colleagues, 2019)."], "quench_ps": 13.8, "partly_crystallised": false, "density_g_cm3": 4.378, "optical_permittivity_zz": 4.566, "gap_ev": {"r2scan": 2.869, "hse06": 3.63, "dielectric_dependent_pbe0": 4.131, "dielectric_dependent_pbe0_with_vibrations": 3.867}, "cations": {"Sc": {"anions_around": 5.455, "median_bond_angstrom": 2.111}, "Y": {"anions_around": 6.182, "median_bond_angstrom": 2.324}}, "largest_force_left_ev_angstrom": 0.037, "structure_from_learned_potential": {"lattice_angstrom": [[11.387, 0.0, 0.0], [0.0, 11.387, 0.0], [0.0, 0.0, 11.387]], "sites_fractional": [["O", 0.4506, 0.426, 0.6255], ["O", 0.9568, 0.0712, 0.6761], ["O", 0.3931, 0.2724, 0.2845], ["Y", 0.56, 0.5643, 0.7325], ["O", 0.1871, 0.1773, 0.7414], ["O", 0.9287, 0.6255, 0.5487], ["Y", 0.3549, 0.0185, 0.9114], ["Y", 0.4083, 0.6063, 0.2199], ["Sc", 0.321, 0.5095, 0.9284], ["O", 0.558, 0.8295, 0.3894], ["Sc", 0.7957, 0.2841, 0.427], ["O", 0.1867, 0.1249, 0.3058], ["N", 0.774, 0.9179, 0.3856], ["Y", 0.3647, 0.2678, 0.7258], ["Y", 0.3894, 0.7712, 0.4627], ["O", 0.6847, 0.0504, 0.6216], ["Sc", 0.652, 0.7325, 0.5156], ["Y", 0.0609, 0.2362, 0.5986], ["O", 0.7216, 0.9615, 0.1386], ["O", 0.7165, 0.3227, 0.5741], ["Sc", 0.7821, 0.5857, 0.9274], ["Sc", 0.789, 0.8509, 0.0003], ["Sc", 0.6731, 0.813, 0.2488], ["O", 0.0572, 0.4305, 0.9539], ["N", 0.6977, 0.4565, 0.825], ["N", 0.7685, 0.8281, 0.6108], ["Sc", 0.8888, 0.7714, 0.4262], ["O", 0.2425, 0.1652, 0.9789], ["O", 0.4749, 0.8579, 0.8917], ["N", 0.5819, 0.2703, 0.0946], ["Sc", 0.1024, 0.7155, 0.5572], ["O", 0.2048, 0.634, 0.8655], ["O", 0.5579, 0.5538, 0.0926], ["O", 0.7197, 0.9763, 0.8932], ["Y", 0.8367, 0.4678, 0.6444], ["O", 0.004, 0.8899, 0.5148], ["Sc", 0.0953, 0.5189, 0.7852], ["N", 0.4312, 0.5674, 0.4153], ["O", 0.9158, 0.571, 0.8087], ["Sc", 0.0605, 0.0271, 0.3958], ["N", 0.5064, 0.7553, 0.6355], ["O", 0.1612, 0.3, 0.148], ["O", 0.2106, 0.9205, 0.0983], ["Y", 0.5836, 0.0213, 0.4545], ["Sc", 0.5761, 0.269, 0.2673], ["Sc", 0.0163, 0.5185, 0.4105], ["Sc", 0.5702, 0.4572, 0.4787], ["O", 0.1649, 0.5513, 0.5947], ["O", 0.2953, 0.5041, 0.1021], ["O", 0.7892, 0.452, 0.0474], ["Y", 0.1149, 0.7981, 0.9421], ["O", 0.4005, 0.9924, 0.3833], ["Sc", 0.5505, 0.7202, 0.9882], ["Y", 0.1298, 0.9574, 0.6767], ["N", 0.2325, 0.903, 0.8266], ["N", 0.0012, 0.9614, 0.2377], ["O", 0.9419, 0.4908, 0.2582], ["Y", 0.0968, 0.4937, 0.1325], ["O", 0.7485, 0.6813, 0.3533], ["O", 0.0835, 0.6883, 0.105], ["O", 0.249, 0.8124, 0.582], ["O", 0.2335, 0.4015, 0.8061], ["Y", 0.3762, 0.2622, 0.0782], ["Sc", 0.1332, 0.2679, 0.8863], ["O", 0.0683, 0.759, 0.7198], ["O", 0.9428, 0.3747, 0.4955], ["O", 0.0499, 0.7032, 0.3713], ["Y", 0.38, 0.923, 0.2022], ["O", 0.5056, 0.7822, 0.1541], ["Sc", 0.8263, 0.0318, 0.271], ["Y", 0.3388, 0.7588, 0.7626], ["O", 0.747, 0.7102, 0.1067], ["Y", 0.1123, 0.0946, 0.1212], ["O", 0.9853, 0.348, 0.7427], ["O", 0.6736, 0.5624, 0.5742], ["O", 0.6847, 0.1492, 0.3438], ["Y", 0.6154, 0.1019, 0.9983], ["Y", 0.8922, 0.0586, 0.8546], ["O", 0.291, 0.7642, 0.2832], ["N", 0.4903, 0.1415, 0.8276], ["Sc", 0.841, 0.9872, 0.5543], ["O", 0.2402, 0.3003, 0.5031], ["Y", 0.7575, 0.5346, 0.2194], ["O", 0.4341, 0.3745, 0.9232], ["O", 0.9188, 0.1313, 0.4286], ["O", 0.7555, 0.2023, 0.87], ["O", 0.1777, 0.4733, 0.3464], ["O", 0.4407, 0.0646, 0.0863], ["Sc", 0.1167, 0.7998, 0.228], ["Sc", 0.2196, 0.3042, 0.3076], ["Y", 0.6165, 0.8861, 0.7526], ["Sc", 0.5985, 0.4117, 0.9901], ["O", 0.174, 0.0722, 0.5303], ["Sc", 0.3221, 0.1318, 0.4577], ["Y", 0.8773, 0.3442, 0.9163], ["O", 0.4447, 0.6234, 0.8761], ["N", 0.6971, 0.7315, 0.8681], ["O", 0.9926, 0.1794, 0.9686], ["Y", 0.8838, 0.7535, 0.7439], ["Sc", 0.2969, 0.4743, 0.5058], ["O", 0.4628, 0.1613, 0.5582], ["Y", 0.6384, 0.2089, 0.714], ["N", 0.6744, 0.3979, 0.3411], ["N", 0.9381, 0.8724, 0.9044]]}, "structure_after_r2scan": {"lattice_angstrom": [[11.378, 0.002, -0.045], [0.002, 11.438, 0.057], [-0.045, 0.057, 11.312]], "sites_fractional": [["O", 0.4502, 0.4248, 0.6277], ["O", 0.9572, 0.0714, 0.675], ["O", 0.3942, 0.2762, 0.2811], ["Y", 0.5602, 0.5661, 0.7322], ["O", 0.1855, 0.182, 0.7426], ["O", 0.9287, 0.627, 0.5498], ["Y", 0.3537, 0.0181, 0.9154], ["Y", 0.407, 0.6052, 0.2207], ["Sc", 0.3231, 0.5096, 0.9297], ["O", 0.5559, 0.8307, 0.3854], ["Sc", 0.7961, 0.285, 0.4266], ["O", 0.1892, 0.1256, 0.3086], ["N", 0.7742, 0.9189, 0.3836], ["Y", 0.3625, 0.271, 0.7316], ["Y", 0.3886, 0.7712, 0.4634], ["O", 0.6868, 0.0503, 0.6227], ["Sc", 0.6507, 0.7317, 0.513], ["Y", 0.0602, 0.2351, 0.5984], ["O", 0.7239, 0.9602, 0.1364], ["O", 0.7146, 0.3235, 0.5736], ["Sc", 0.7839, 0.5845, 0.9247], ["Sc", 0.7889, 0.8508, 0.9959], ["Sc", 0.6727, 0.8141, 0.2464], ["O", 0.055, 0.4309, 0.9538], ["N", 0.6998, 0.4572, 0.8236], ["N", 0.7663, 0.8286, 0.6074], ["Sc", 0.8891, 0.7726, 0.4249], ["O", 0.2422, 0.1678, 0.9806], ["O", 0.4767, 0.858, 0.8926], ["N", 0.5855, 0.2693, 0.0934], ["Sc", 0.1032, 0.7151, 0.5584], ["O", 0.2068, 0.634, 0.8677], ["O", 0.5576, 0.5508, 0.0932], ["O", 0.7187, 0.9758, 0.8911], ["Y", 0.8364, 0.4673, 0.644], ["O", 0.0021, 0.8893, 0.5172], ["Sc", 0.0961, 0.5215, 0.7859], ["N", 0.4322, 0.566, 0.4165], ["O", 0.9171, 0.5712, 0.8079], ["Sc", 0.0623, 0.0274, 0.397], ["N", 0.5064, 0.7547, 0.6343], ["O", 0.1519, 0.2986, 0.1509], ["O", 0.2121, 0.9219, 0.1], ["Y", 0.5841, 0.0209, 0.4544], ["Sc", 0.5769, 0.2687, 0.267], ["Sc", 0.0171, 0.52, 0.411], ["Sc", 0.5709, 0.4538, 0.4812], ["O", 0.166, 0.551, 0.5946], ["O", 0.2958, 0.4978, 0.1035], ["O", 0.7897, 0.4521, 0.048], ["Y", 0.1143, 0.7974, 0.9406], ["O", 0.3992, 0.9915, 0.387], ["Sc", 0.5538, 0.7187, 0.9897], ["Y", 0.1272, 0.9548, 0.678], ["N", 0.2331, 0.9036, 0.8285], ["N", 0.0024, 0.9614, 0.2398], ["O", 0.941, 0.4959, 0.2581], ["Y", 0.0952, 0.4932, 0.1327], ["O", 0.7484, 0.6836, 0.3507], ["O", 0.0854, 0.6883, 0.105], ["O", 0.2489, 0.8119, 0.5835], ["O", 0.2325, 0.4037, 0.8086], ["Y", 0.3792, 0.2624, 0.0768], ["Sc", 0.1292, 0.27, 0.8867], ["O", 0.0691, 0.7558, 0.7225], ["O", 0.9423, 0.3759, 0.4955], ["O", 0.0509, 0.7051, 0.3726], ["Y", 0.3822, 0.9213, 0.2046], ["O", 0.5043, 0.7797, 0.1529], ["Sc", 0.8274, 0.0328, 0.2697], ["Y", 0.3408, 0.7609, 0.7659], ["O", 0.7406, 0.7106, 0.1027], ["Y", 0.113, 0.0966, 0.1222], ["O", 0.9832, 0.3452, 0.7442], ["O", 0.6731, 0.563, 0.5736], ["O", 0.6861, 0.1489, 0.3438], ["Y", 0.6149, 0.1016, 0.9958], ["Y", 0.8895, 0.0603, 0.8524], ["O", 0.2913, 0.7626, 0.2834], ["N", 0.4874, 0.1413, 0.8301], ["Sc", 0.8414, 0.9878, 0.5528], ["O", 0.2414, 0.2987, 0.5035], ["Y", 0.7549, 0.5361, 0.2185], ["O", 0.436, 0.3744, 0.9205], ["O", 0.9206, 0.1308, 0.4273], ["O", 0.7524, 0.202, 0.8683], ["O", 0.178, 0.4729, 0.3468], ["O", 0.4425, 0.0643, 0.0903], ["Sc", 0.1178, 0.8005, 0.2277], ["Sc", 0.2207, 0.3047, 0.3075], ["Y", 0.6166, 0.8855, 0.7508], ["Sc", 0.6002, 0.4117, 0.9899], ["O", 0.1755, 0.0706, 0.5337], ["Sc", 0.3223, 0.1312, 0.4599], ["Y", 0.8744, 0.3423, 0.9169], ["O", 0.4465, 0.6236, 0.8769], ["N", 0.6986, 0.73, 0.8632], ["O", 0.9904, 0.1782, 0.9691], ["Y", 0.8838, 0.752, 0.7398], ["Sc", 0.297, 0.4723, 0.5067], ["O", 0.4683, 0.1623, 0.5565], ["Y", 0.6326, 0.2073, 0.7092], ["N", 0.6751, 0.3979, 0.3409], ["N", 0.9383, 0.8742, 0.901]]}, "run_times": ["r²SCAN and HSE06 on the channel's crystal in our DFT code (4 atoms): 11 s on 16 vCPUs (Intel Xeon).", "melt, quench and vibrations of the glass with PET-MAD, 6 runs (104 atoms): 1,481 to 5,841 s each on 4 vCPUs (AMD EPYC).", "r²SCAN relaxation of the glass in our DFT code, 6 runs (104 atoms): 100 to 477 s each on 16 vCPUs (AMD EPYC).", "levels of the glass in our DFT code, once with HSE06 and twice with dielectric-dependent PBE0, 6 runs (104 atoms): 223 to 449 s each on 16 vCPUs (AMD EPYC, Intel Xeon).", "melt and quench of the insulator on the channel with PET-MAD, 10 runs (285 atoms): 625 to 1,804 s each on 16 vCPUs (AMD EPYC, Intel Xeon).", "r²SCAN relaxation of the stack in our DFT code, 10 runs (375 atoms): 443 to 846 s each on 16 vCPUs (Intel Xeon)."]}